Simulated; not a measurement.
{"formula": "SrMg2In9", "space_group": "P4/mmm", "property": "optical response and colour of a metal", "method": {"name": "r²SCAN", "program": "dft", "known_error": "In our tests on 21 metals, its reflectance near 633 nm missed the measured one by 4 percentage points in the median, but by 19 to 28 in copper, TiN and AuAl₂, and in an earlier test by 38 in VN."}, "notes": ["The spectrum is that of independent particles, without local fields or spin–orbit coupling. The free electrons' damping isn't calculated, but taken as 0.1 eV. The transitions between bands are smeared by 0.1 eV, and their lifetimes, which would smooth peaks and dips, are left out.", "A reflectance is a flat surface's at normal incidence, and the colour is that of its mirror reflection in daylight. They and ε are means over polarisations. The film is free-standing and has that mean ε, and the sunlight is AM1.5G. The sphere is far smaller than the wavelength, and a value for a range is a mean over photon energy.", "The lowest plasmon is taken as the first energy at which ε₁ rises through zero with an ε₂ under 2, or under 5 if that zero is sharp. The strongest peak of energy loss can lie far higher. Over 8 eV ε₁ often grazes zero, so the plasmon can be many eV wide, and another zero could have counted. Its energy hasn't been tested against measurement."], "values": {"unscreened_plasma_energy_of_free_electrons_eV": 6.55, "least_unscreened_plasma_energy_over_polarisations_eV": 5.7, "polarisation_of_plasmon_and_onset": "across c", "lowest_plasmon_eV": 11.28, "interband_onset_eV": null, "reflectance_percent": {"450 nm": 82, "550 nm": 85, "633 nm": 87, "650 nm": 87}, "permittivity_at_633_nm": {"ε1": -33, "ε2": 16}, "interband_ε2": {"0.5 eV": 170, "0.75 eV": 119, "1 eV": 85, "1.25 eV": 50, "1.5 eV": 31, "2 eV": 14, "3 eV": 6.7, "5 eV": 1.7}, "plasmonic_quality_−ε1/ε2_at_633_nm": 2.1, "colour_CIELAB": {"L*": 94, "a*": 0, "b*": 2, "C*": 2}, "sunlight_absorbed_by_an_opaque_piece_percent": 14, "daylight_through_a_10_nm_film_percent": 18, "width_of_hyperbolic_range_eV": 0.0, "absorption_of_a_small_sphere_in_water_um2_per_um3": {"400 to 700 nm": 6.8, "700 to 1350 nm": 1.2}, "mean_interband_ε2_from_800_to_2500_nm": 87}, "structure": {"cell": {"a": 4.69, "c": 13.938}, "sites": [["Sr", "1a", 0, 0, 0], ["Mg", "2g", 0, 0, 0.3376], ["In", "1c", 0.5, 0.5, 0], ["In", "2e", 0, 0.5, 0.5], ["In", "2h", 0.5, 0.5, 0.3375], ["In", "4i", 0, 0.5, 0.1812]], "relaxed_in": "r²SCAN", "starting_structure": "a calculated one from the Alexandria database"}, "ground_state": {"method": "r²SCAN", "program": "dft", "energy_above_hull_meV_per_atom": 53, "magnetic_order": "none"}, "notes_on_the_results": {"notes": ["The free electrons' plasma energy is 6.55 eV (6.9 across c and 5.7 along c). The plasmon is given for light polarised across c, where the crystal conducts best. With the transitions between bands, the lowest plasmon lies at 11.28 eV, where that polarisation's ε₁ rises through zero and ε₂, with the free electrons' part, is 0.13.", "For light polarised across c, the ε₂ of the transitions between bands is already over 1 at 0.3 eV, the lowest energy that is looked at, so no onset is given. A clear window, in which it stays under 1 just above the plasmon, is looked for only where the plasmon lies under 5 eV.", "At 633 nm, depending on the polarisation, it reflects 87% across c and 85% along c, a contrast of 2 points.", "The absorption of a small sphere of it in water has no strong, clear peak between 0.5 and 5 eV, but rises to 185 μm² per μm³ by 5 eV. The sphere's plasmon needs ε₁ near −3.5 and a small ε₂."]}, "run_times": {"this_property": ["r²SCAN single point with independent-particle optics (12 atoms, 196 k-points, 98-point k-mesh for the optics, 166 bands, k·p interpolation between the k-points): 3.1 min on 4 vCPUs (Intel Xeon)."]}}